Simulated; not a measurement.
{"formula": "K3ZnB5O10", "space_group": "P2_1/c", "property": "spin–orbit splittings at the band edges", "method": {"name": "r²SCAN with spin–orbit coupling", "program": "dft", "known_error": "In our tests on 11 semiconductors with no atom heavier than tellurium, r²SCAN's split-off energies were typically 5% under the measured ones (in Carrier and Wei, arXiv:cond-mat/0403409), while its gaps are usually too narrow, and its spin splittings have had only one test against measurement (Sakano et al., arXiv:1205.3005)."}, "notes": ["The bands, and so the gap, were made self-consistent with spin–orbit coupling, with no atom moved.", "The crystal has an inversion, which with time reversal keeps every level twofold, so no band's spins are split.", "Coordinates of k are in the reciprocal axes of the conventional cell.", "The remaining notes are on the crystal's structure and ground state.", "The gap in r²SCAN is typically 20 to 30% too narrow, by our tests."], "structure": {"cell": {"a": 7.688, "b": 19.146, "c": 8.062, "beta": 121.58}, "sites": [["K", "4e", 0.1581, 0.0789, 0.0123], ["K", "4e", 0.1775, 0.0625, 0.4647], ["K", "4e", 0.2643, 0.7455, 0.2234], ["Zn", "4e", 0.3283, 0.6064, 0.0041], ["B", "4e", 0.0743, 0.1973, 0.694], ["B", "4e", 0.325, 0.5767, 0.6602], ["B", "4e", 0.326, 0.5783, 0.3542], ["B", "4e", 0.3396, 0.2114, 0.3268], ["B", "4e", 0.4421, 0.1607, 0.8723], ["O", "4e", 0.1223, 0.6807, 0.8912], ["O", "4e", 0.1312, 0.2313, 0.222], ["O", "4e", 0.2226, 0.1468, 0.7565], ["O", "4e", 0.2468, 0.5527, 0.467], ["O", "4e", 0.2517, 0.5551, 0.172], ["O", "4e", 0.2588, 0.548, 0.7697], ["O", "4e", 0.3915, 0.1438, 0.3532], ["O", "4e", 0.4615, 0.6308, 0.7271], ["O", "4e", 0.4744, 0.6286, 0.4352], ["O", "4e", 0.4815, 0.2358, 0.8967]], "relaxed_in": "r²SCAN", "starting_structure": "a calculated one from the Materials Project"}, "values": {"r²SCAN_gap_without_the_coupling_eV": 4.86, "r²SCAN_gap_with_the_coupling_eV": 4.86, "valence_top_at": "near k = (0.17, 0, −0.33)", "conduction_bottom_at": "Γ", "valence_spin_splitting_meV": 0, "valence_spin_splitting_coefficient_α_eV_Å": 0, "conduction_spin_splitting_meV": 0, "conduction_spin_splitting_coefficient_α_eV_Å": 0}, "ground_state": {"method": "r²SCAN", "program": "dft", "energy_above_hull_meV_per_atom": 3, "magnetic_order": "none"}, "notes_on_the_results": {"notes": ["Without the coupling, neither edge is a threefold level that lies clear of the other bands, so no split-off energy is given."]}, "run_times": {"this_property": ["r²SCAN+SOC single point with band energies (76 atoms, 12 k-points, with a search for the band edges over many further k-points): 71 s on 16 vCPUs (AMD EPYC)."]}}